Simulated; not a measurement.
{"formula": "BaMgRu2Ge2", "space_group": "P4mm", "property": "plasma frequency and Fermi velocity", "method": {"name": "r²SCAN", "program": "The DFT code and BoltzTraP2 26.3.1", "known_error": "In our tests on 28 metals, its plasma frequencies missed the measured ones by 13% in the median and were mostly too high, most of all in the magnets Fe and FeSn, at 1.7 and 2.6 times the measured."}, "notes": ["BoltzTraP2 interpolated the bands from 160 irreducible k-points. The sums over the Fermi surface are at 300 K, without spin–orbit coupling. The plasma frequency is Drude's, unscreened. All electrons are taken to have one mean free path λ, which isn't calculated. Correlations that make electrons heavier are left out."], "values": {"plasma_frequency_eV": 2.1, "rms_fermi_velocity_1e5_m_per_s": 2.56, "resistivity_times_mean_free_path_1e-16_ohm_m2": 34.7, "lowest_plasma_frequency_eV": 1.85, "highest_plasma_frequency_eV": 2.21, "resistivity_times_mean_free_path_along_best_axis_1e-16_ohm_m2": 34.5, "resistivity_times_mean_free_path_along_worst_axis_1e-16_ohm_m2": 35.2}, "structure": {"cell": {"a": 4.349, "c": 6.988}, "sites": [["Ba", "1a", 0, 0, 0], ["Mg", "1b", 0.5, 0.5, 0.379], ["Ru", "2c", 0.5, 0, 0.6268], ["Ge", "1a", 0, 0, 0.4778], ["Ge", "1b", 0.5, 0.5, 0.8053]], "relaxed_in": "r²SCAN", "starting_structure": "a calculated one from the Open Quantum Materials Database"}, "ground_state": {"method": "r²SCAN", "program": "dft", "energy_above_hull_meV_per_atom": 69, "magnetic_order": "none"}, "notes_on_the_results": {"notes": ["The plasma frequency is 2.21 eV in the ab plane and 1.85 along c, with a root mean square of 2.10. On their own k-mesh, these sums have 0.57 states per eV and atom at the Fermi level.", "The resistivity times λ is 34.5 × 10⁻¹⁶ Ω m² in the ab plane and 35.2 along c, with a harmonic mean of 34.7."]}, "run_times": {"this_property": ["r²SCAN single point with band energies, 2 runs (6 atoms, 384 k-points): 15 s (bands at 160 k-points) and 20 s (bands at 72 k-points) on 4 vCPUs (AMD EPYC).", "r²SCAN single point with band energies (6 atoms, 384 k-points, bands at 320 k-points): 14 s on 16 vCPUs (AMD EPYC).", "BoltzTraP2, band interpolation and Boltzmann transport, 2 runs (6 atoms, 6 bands): 4 s (160 irreducible k-points) and 5 s (72 irreducible k-points) on 4 vCPUs (Intel Xeon).", "Together these used 6.7 vCPU-minutes."]}}